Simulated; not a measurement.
{"material": "amorphous Ga₀.₉Al₀.₁O₀.₉₁N₀.₃₉ on Si", "family": "amorphous insulators on silicon, germanium and other cubic channels", "design": {"channel": "Si", "host": "Ga", "guest": "Al", "share": 0.1, "nitrogen": 0.3}, "what": "one periodic stack of amorphous Ga₀.₉Al₀.₁O₀.₉₁N₀.₃₉ and Si(001), with two interfaces", "formula": "Al6Ga57N29O67Si88", "method": "A stack is periodic, with two abrupt interfaces on Si(001), and has no native oxide, interlayer, hydrogen or fixed charge. The insulator has just enough extra anions to take the electrons of the faces' cut bonds. The insulator was melted and quenched between the faces by the learned potential PET-MAD, with every mass set to 25 u, under restraints that keep the channel whole, its back bonds free of anions, the anions apart and the film unpolarised. Then r²SCAN relaxed it for up to about eight steps at one k-point, with the channel's inner planes held, and lined up the two sides by the potentials at their atoms. The insulator's edges are medians over 6 cells of the glass alone, which PET-MAD quenched and r²SCAN relaxed. They are from PBE0 with 1/ε∞ of exact exchange, in one snapshot of PET-MAD's zero-point and 300 K vibrations. The channel's edges are HSE06's at r²SCAN's lattice, with the valence edge raised as spin–orbit coupling raises r²SCAN's. The code is our DFT code, but for the channel's lattice and spin–orbit shift and the glass's ε∞, which are VASP's.", "check_against_measurements": {"summary": "This method failed its check, against internal photoemission from one group on 12 channels and photoemission from seven groups on silicon. Between channels, a change in the insulator's conduction edge over the channel's valence edge was 0.68 eV off (root mean square), where 0.5 was allowed and predicting no change gives 0.70. A change of insulator was 0.69 eV off for electrons, against 0.64, and 0.87 for holes, against 0.92. Without silica, both were about twice as far off as predicting no change. Against internal photoemission, the conduction edges of insulators other than silica lay 0.5 eV too low on silicon, on average, and 0.5 eV too high on germanium. Barriers for holes were 0.7 eV too high on average, and Al₂O₃'s and HfO₂'s on silicon 0.9 to 2.3 eV too high. Nine of the alloy channels weren't compared, SiGe among them. The channel's gap, which the barrier for electrons subtracts, is unchecked, as are the density, the permittivity and the bonds.", "properties": {}}, "caveats": ["The potential feels no long-range field, and it sets where the ions near the interface end up, and so the interface's dipole. Melting eight pairs again in r²SCAN moved their mean barriers by up to 0.7 eV, and the standard errors leave that out.", "A stack has a gap if r²SCAN gives it over 0.3 eV at its one k-point. The others are averaged in, and the mean is unsound if they are the majority.", "By our own rule, a cell is partly crystallised if its cations' strongest Bragg peak is over half a perfect crystal's. Glassy ones have 0.15 to 0.4 of it, and some lie between.", "The hybrid's gaps of these glasses can miss those of real films by about 2 eV either way. Silica's is 9.9 eV against a measured 8.9 (Afanas'ev and Stesmans, 2000)."], "this_stack": {"electron_barrier_ev": null, "hole_barrier_ev": null, "r2scan_gap_at_one_k_point_ev": 0.055}, "mean_of_all_stacks": {"electron_barrier_ev": null, "hole_barrier_ev": null, "percent_with_a_gap": 0.0}, "partly_crystallised": false, "strongest_bragg_peak_of_the_cations": 0.203, "mean_atom_of_the_channel_faces": {"bonds_to_insulator_anions": 2.0, "bonds_to_insulator_cations": 0.062, "bonds_along_the_face": 0.0, "share_with_under_four_bonds": 0.0}, "largest_force_left_ev_angstrom": 0.135, "quench_ps": 14.7, "structure_from_learned_potential": {"lattice_angstrom": [[10.88, 0.0, 0.0], [0.0, 10.88, 0.0], [0.0, 0.0, 33.209]], "sites_fractional": [["Si", 0.9677, 0.9688, 0.4076], ["Si", 0.2634, 0.2756, 0.4097], ["Si", 0.0315, 0.5242, 0.416], ["Si", 0.2376, 0.7372, 0.41], ["Si", 0.5191, 0.0156, 0.4156], ["Si", 0.7305, 0.222, 0.417], ["Si", 0.4788, 0.478, 0.412], ["Si", 0.7567, 0.7685, 0.4093], ["Si", 0.1224, 0.3808, 0.3691], ["Si", 0.3731, 0.1221, 0.3731], ["Si", 0.1227, 0.8725, 0.3687], ["Si", 0.3784, 0.6251, 0.3697], ["Si", 0.6271, 0.3694, 0.3731], ["Si", 0.8676, 0.1227, 0.3701], ["Si", 0.6215, 0.8808, 0.3686], ["Si", 0.8746, 0.6209, 0.3733], ["Si", 0.9972, 0.2495, 0.3296], ["Si", 0.2493, 0.0009, 0.3294], ["Si", 0.9974, 0.7447, 0.3287], ["Si", 0.2507, 0.5023, 0.3278], ["Si", 0.4994, 0.2477, 0.33], ["Si", 0.7475, 0.0012, 0.3271], ["Si", 0.5002, 0.7508, 0.3284], ["Si", 0.75, 0.4966, 0.3307], ["Si", 0.125, 0.125, 0.2867], ["Si", 0.375, 0.375, 0.2867], ["Si", 0.125, 0.625, 0.2867], ["Si", 0.375, 0.875, 0.2867], ["Si", 0.625, 0.125, 0.2867], ["Si", 0.875, 0.375, 0.2867], ["Si", 0.625, 0.625, 0.2867], ["Si", 0.875, 0.875, 0.2867], ["Si", 0.0, 0.0, 0.2457], ["Si", 0.25, 0.25, 0.2457], ["Si", 0.0, 0.5, 0.2457], ["Si", 0.25, 0.75, 0.2457], ["Si", 0.5, 0.0, 0.2457], ["Si", 0.75, 0.25, 0.2457], ["Si", 0.5, 0.5, 0.2457], ["Si", 0.75, 0.75, 0.2457], ["Si", 0.125, 0.375, 0.2048], ["Si", 0.375, 0.125, 0.2048], ["Si", 0.125, 0.875, 0.2048], ["Si", 0.375, 0.625, 0.2048], ["Si", 0.625, 0.375, 0.2048], ["Si", 0.875, 0.125, 0.2048], ["Si", 0.625, 0.875, 0.2048], ["Si", 0.875, 0.625, 0.2048], ["Si", 0.0, 0.25, 0.1638], ["Si", 0.25, 0.0, 0.1638], ["Si", 0.0, 0.75, 0.1638], ["Si", 0.25, 0.5, 0.1638], ["Si", 0.5, 0.25, 0.1638], ["Si", 0.75, 0.0, 0.1638], ["Si", 0.5, 0.75, 0.1638], ["Si", 0.75, 0.5, 0.1638], ["Si", 0.125, 0.125, 0.1229], ["Si", 0.375, 0.375, 0.1229], ["Si", 0.125, 0.625, 0.1229], ["Si", 0.375, 0.875, 0.1229], ["Si", 0.625, 0.125, 0.1229], ["Si", 0.875, 0.375, 0.1229], ["Si", 0.625, 0.625, 0.1229], ["Si", 0.875, 0.875, 0.1229], ["Si", 0.0035, 0.9958, 0.0834], ["Si", 0.2518, 0.2473, 0.0847], ["Si", 0.9993, 0.5056, 0.0821], ["Si", 0.247, 0.7543, 0.0811], ["Si", 0.5025, 0.9967, 0.0786], ["Si", 0.7469, 0.2511, 0.0816], ["Si", 0.5062, 0.5022, 0.0791], ["Si", 0.7504, 0.7473, 0.0763], ["Si", 0.1334, 0.3793, 0.0469], ["Si", 0.369, 0.1279, 0.0409], ["Si", 0.126, 0.8833, 0.0383], ["Si", 0.3752, 0.6348, 0.0407], ["Si", 0.6393, 0.378, 0.0356], ["Si", 0.8754, 0.1189, 0.0457], ["Si", 0.6284, 0.8796, 0.0324], ["Si", 0.8876, 0.6203, 0.0341], ["Si", 0.0026, 0.2528, 0.0112], ["Si", 0.2062, 0.0512, 0.9983], ["Si", 0.9977, 0.7739, 0.9939], ["Si", 0.2791, 0.4733, 0.0045], ["Si", 0.4836, 0.2648, 0.0019], ["Si", 0.7957, 0.9884, 0.9941], ["Si", 0.484, 0.7574, 0.9923], ["Si", 0.8064, 0.4577, 0.99], ["O", 0.1962, 0.248, 0.4525], ["O", 0.3842, 0.094, 0.7288], ["N", 0.9806, 0.2482, 0.7367], ["Ga", 0.6081, 0.6262, 0.4868], ["Ga", 0.4656, 0.9747, 0.8398], ["Ga", 0.3435, 0.6508, 0.7308], ["N", 0.4842, 0.2551, 0.6589], ["N", 0.0361, 0.4076, 0.8163], ["O", 0.4421, 0.4395, 0.5977], ["N", 0.1418, 0.0095, 0.7419], ["O", 0.6221, 0.1211, 0.4265], ["O", 0.7678, 0.6262, 0.512], ["Ga", 0.4075, 0.2514, 0.7109], ["Ga", 0.5955, 0.7285, 0.7821], ["O", 0.2089, 0.5045, 0.9639], ["Ga", 0.0493, 0.257, 0.7893], ["Ga", 0.5774, 0.2376, 0.7893], ["N", 0.7359, 0.6598, 0.8074], ["O", 0.6742, 0.7185, 0.445], ["O", 0.6241, 0.058, 0.6116], ["O", 0.5216, 0.5166, 0.4563], ["Ga", 0.452, 0.3944, 0.5391], ["Ga", 0.0709, 0.3749, 0.8724], ["O", 0.5246, 0.0301, 0.8961], ["Ga", 0.1152, 0.1778, 0.7104], ["Ga", 0.0699, 0.0897, 0.4929], ["N", 0.2391, 0.3369, 0.6223], ["N", 0.9055, 0.3327, 0.979], ["N", 0.3297, 0.5802, 0.6789], ["Ga", 0.5743, 0.3999, 0.6356], ["O", 0.2399, 0.0315, 0.9492], ["O", 0.2763, 0.099, 0.8761], ["O", 0.7797, 0.1462, 0.5412], ["O", 0.7884, 0.261, 0.46], ["O", 0.3257, 0.8732, 0.535], ["Ga", 0.1153, 0.2104, 0.6171], ["Al", 0.8522, 0.2609, 0.508], ["N", 0.8706, 0.9973, 0.7128], ["O", 0.547, 0.6283, 0.9775], ["O", 0.1044, 0.0935, 0.6617], ["O", 0.0373, 0.5201, 0.8992], ["O", 0.1133, 0.5549, 0.6073], ["Ga", 0.6293, 0.1773, 0.5697], ["Ga", 0.7663, 0.4838, 0.8069], ["Ga", 0.1854, 0.8805, 0.7064], ["N", 0.4176, 0.8263, 0.9518], ["O", 0.4693, 0.1513, 0.8238], ["Al", 0.9372, 0.0846, 0.8601], ["Ga", 0.6614, 0.3808, 0.8764], ["O", 0.5779, 0.6813, 0.8889], ["O", 0.771, 0.0834, 0.9543], ["Ga", 0.5875, 0.4878, 0.7299], ["O", 0.3084, 0.606, 0.8956], ["Ga", 0.8701, 0.7278, 0.7777], ["O", 0.8166, 0.7384, 0.7226], ["N", 0.0202, 0.6632, 0.7575], ["O", 0.764, 0.5884, 0.5943], ["N", 0.9036, 0.5529, 0.6722], ["N", 0.491, 0.6048, 0.7614], ["Ga", 0.391, 0.2573, 0.6103], ["Ga", 0.8647, 0.0024, 0.5641], ["N", 0.8948, 0.8828, 0.9756], ["O", 0.9893, 0.1051, 0.8094], ["Ga", 0.8168, 0.7188, 0.5566], ["O", 0.4942, 0.7347, 0.5105], ["Ga", 0.7301, 0.8828, 0.7054], ["O", 0.518, 0.1826, 0.963], ["O", 0.7029, 0.1268, 0.7717], ["O", 0.6075, 0.8518, 0.7458], ["Ga", 0.4086, 0.743, 0.5603], ["Ga", 0.1198, 0.695, 0.5735], ["O", 0.8895, 0.0623, 0.6187], ["Ga", 0.6264, 0.1241, 0.9261], ["O", 0.2413, 0.3473, 0.885], ["N", 0.4927, 0.3445, 0.7504], ["Ga", 0.6136, 0.1375, 0.6628], ["O", 0.5939, 0.9968, 0.6915], ["N", 0.9773, 0.3108, 0.6181], ["O", 0.256, 0.541, 0.7671], ["O", 0.5217, 0.4431, 0.9032], ["O", 0.2902, 0.7844, 0.4523], ["N", 0.462, 0.2185, 0.5566], ["O", 0.2782, 0.6278, 0.5613], ["O", 0.8004, 0.4744, 0.8627], ["Ga", 0.2802, 0.06, 0.7741], ["N", 0.2681, 0.3698, 0.5297], ["Ga", 0.7362, 0.9962, 0.8094], ["Ga", 0.8699, 0.2396, 0.9329], ["Al", 0.9628, 0.6866, 0.7051], ["O", 0.5888, 0.4845, 0.5315], ["O", 0.9786, 0.661, 0.5434], ["Al", 0.3944, 0.8488, 0.4855], ["O", 0.649, 0.36, 0.8208], ["O", 0.0193, 0.9792, 0.8918], ["O", 0.3925, 0.9387, 0.7876], ["N", 0.6907, 0.3235, 0.5983], ["N", 0.485, 0.7769, 0.61], ["Ga", 0.3927, 0.7238, 0.6529], ["Ga", 0.9871, 0.4727, 0.63], ["O", 0.8655, 0.8669, 0.4228], ["O", 0.0147, 0.243, 0.5082], ["N", 0.8534, 0.7434, 0.8876], ["N", 0.3483, 0.8182, 0.7049], ["Ga", 0.3187, 0.2344, 0.8446], ["O", 0.0969, 0.1549, 0.9868], ["Ga", 0.1368, 0.102, 0.9075], ["N", 0.7586, 0.8694, 0.5691], ["O", 0.0243, 0.0315, 0.4464], ["Ga", 0.1539, 0.613, 0.9281], ["O", 0.226, 0.2083, 0.7964], ["O", 0.1322, 0.6347, 0.4191], ["Ga", 0.9479, 0.8451, 0.92], ["O", 0.718, 0.2548, 0.9065], ["O", 0.2203, 0.1173, 0.584], ["Ga", 0.1856, 0.9604, 0.5565], ["O", 0.1375, 0.8456, 0.5941], ["O", 0.8699, 0.8952, 0.7923], ["Ga", 0.298, 0.1905, 0.5358], ["Ga", 0.4192, 0.7378, 0.9024], ["Ga", 0.1328, 0.3629, 0.4877], ["O", 0.8438, 0.4066, 0.5321], ["N", 0.0652, 0.7422, 0.9481], ["Ga", 0.2478, 0.4653, 0.5804], ["Al", 0.7202, 0.4584, 0.5623], ["Ga", 0.0921, 0.5339, 0.7836], ["O", 0.7817, 0.0564, 0.8575], ["N", 0.0179, 0.4768, 0.4657], ["Ga", 0.2618, 0.4313, 0.6685], ["N", 0.0008, 0.2184, 0.8933], ["Ga", 0.7457, 0.6304, 0.6501], ["O", 0.7189, 0.7998, 0.6541], ["N", 0.7577, 0.2438, 0.6811], ["O", 0.3943, 0.4013, 0.8342], ["Ga", 0.9169, 0.5432, 0.5043], ["O", 0.0144, 0.9945, 0.5375], ["N", 0.7691, 0.5126, 0.9432], ["Ga", 0.7997, 0.4178, 0.696], ["O", 0.0429, 0.8203, 0.6814], ["O", 0.241, 0.3032, 0.7071], ["O", 0.3707, 0.376, 0.4204], ["Ga", 0.4674, 0.9405, 0.7289], ["O", 0.3843, 0.3731, 0.9905], ["Ga", 0.38, 0.972, 0.921], ["Ga", 0.9647, 0.9852, 0.6634], ["Ga", 0.6133, 0.5713, 0.9323], ["Ga", 0.7107, 0.7505, 0.8593], ["Ga", 0.6342, 0.8762, 0.609], ["Ga", 0.8275, 0.1638, 0.7264], ["Ga", 0.8297, 0.2356, 0.6264], ["Al", 0.3654, 0.4567, 0.8843], ["O", 0.4726, 0.9595, 0.4578], ["Ga", 0.9786, 0.9942, 0.763], ["O", 0.3678, 0.8705, 0.872], ["N", 0.6439, 0.5053, 0.6752], ["O", 0.6154, 0.8743, 0.8268], ["O", 0.752, 0.4523, 0.7501], ["Ga", 0.4006, 0.4612, 0.7839], ["O", 0.2301, 0.065, 0.5079], ["Ga", 0.8753, 0.5785, 0.9026]]}, "structure_after_r2scan": {"lattice_angstrom": [[10.88, 0.0, 0.0], [0.0, 10.88, 0.0], [0.0, 0.0, 33.209]], "sites_fractional": [["Si", 0.9691, 0.9673, 0.407], ["Si", 0.2642, 0.2774, 0.4093], ["Si", 0.0308, 0.5243, 0.4155], ["Si", 0.237, 0.7361, 0.4098], ["Si", 0.5183, 0.0158, 0.4151], ["Si", 0.7301, 0.2211, 0.4161], ["Si", 0.4807, 0.4776, 0.4113], ["Si", 0.7563, 0.7699, 0.4086], ["Si", 0.1213, 0.3808, 0.3689], ["Si", 0.3722, 0.1219, 0.3729], ["Si", 0.1237, 0.8718, 0.3679], ["Si", 0.3792, 0.6256, 0.3695], ["Si", 0.6286, 0.3693, 0.3724], ["Si", 0.8696, 0.1237, 0.3699], ["Si", 0.6203, 0.8814, 0.3681], ["Si", 0.8741, 0.6202, 0.373], ["Si", 0.9977, 0.2496, 0.3293], ["Si", 0.2497, 0.0007, 0.329], ["Si", 0.9973, 0.7444, 0.329], ["Si", 0.2509, 0.5024, 0.3284], ["Si", 0.4994, 0.2472, 0.3303], ["Si", 0.748, 0.0018, 0.3276], ["Si", 0.5003, 0.7509, 0.3281], ["Si", 0.7503, 0.4969, 0.3302], ["Si", 0.125, 0.125, 0.2867], ["Si", 0.375, 0.375, 0.2867], ["Si", 0.125, 0.625, 0.2867], ["Si", 0.375, 0.875, 0.2867], ["Si", 0.625, 0.125, 0.2867], ["Si", 0.875, 0.375, 0.2867], ["Si", 0.625, 0.625, 0.2867], ["Si", 0.875, 0.875, 0.2867], ["Si", 0.0, 0.0, 0.2457], ["Si", 0.25, 0.25, 0.2457], ["Si", 0.0, 0.5, 0.2457], ["Si", 0.25, 0.75, 0.2457], ["Si", 0.5, 0.0, 0.2457], ["Si", 0.75, 0.25, 0.2457], ["Si", 0.5, 0.5, 0.2457], ["Si", 0.75, 0.75, 0.2457], ["Si", 0.125, 0.375, 0.2048], ["Si", 0.375, 0.125, 0.2048], ["Si", 0.125, 0.875, 0.2048], ["Si", 0.375, 0.625, 0.2048], ["Si", 0.625, 0.375, 0.2048], ["Si", 0.875, 0.125, 0.2048], ["Si", 0.625, 0.875, 0.2048], ["Si", 0.875, 0.625, 0.2048], ["Si", 0.0, 0.25, 0.1638], ["Si", 0.25, 0.0, 0.1638], ["Si", 0.0, 0.75, 0.1638], ["Si", 0.25, 0.5, 0.1638], ["Si", 0.5, 0.25, 0.1638], ["Si", 0.75, 0.0, 0.1638], ["Si", 0.5, 0.75, 0.1638], ["Si", 0.75, 0.5, 0.1638], ["Si", 0.125, 0.125, 0.1229], ["Si", 0.375, 0.375, 0.1229], ["Si", 0.125, 0.625, 0.1229], ["Si", 0.375, 0.875, 0.1229], ["Si", 0.625, 0.125, 0.1229], ["Si", 0.875, 0.375, 0.1229], ["Si", 0.625, 0.625, 0.1229], ["Si", 0.875, 0.875, 0.1229], ["Si", 0.0031, 0.996, 0.0837], ["Si", 0.2517, 0.247, 0.0849], ["Si", 0.9994, 0.5054, 0.0822], ["Si", 0.2476, 0.7534, 0.0813], ["Si", 0.5024, 0.9959, 0.0788], ["Si", 0.7463, 0.2513, 0.0815], ["Si", 0.5057, 0.502, 0.0791], ["Si", 0.7508, 0.747, 0.0765], ["Si", 0.1329, 0.3788, 0.047], ["Si", 0.3692, 0.127, 0.0412], ["Si", 0.1254, 0.882, 0.0386], ["Si", 0.3733, 0.6329, 0.0404], ["Si", 0.6379, 0.3775, 0.0348], ["Si", 0.8746, 0.1184, 0.0457], ["Si", 0.6281, 0.8792, 0.0319], ["Si", 0.8866, 0.6193, 0.0337], ["Si", 0.003, 0.2513, 0.0119], ["Si", 0.2061, 0.05, 0.9995], ["Si", 0.9964, 0.7733, 0.9946], ["Si", 0.2776, 0.471, 0.0044], ["Si", 0.4815, 0.2638, 0.0019], ["Si", 0.7947, 0.9872, 0.995], ["Si", 0.4844, 0.755, 0.993], ["Si", 0.805, 0.4566, 0.99], ["O", 0.1972, 0.2503, 0.4521], ["O", 0.3809, 0.0913, 0.7291], ["N", 0.9783, 0.2391, 0.7384], ["Ga", 0.607, 0.6281, 0.4859], ["Ga", 0.4641, 0.9735, 0.8411], ["Ga", 0.3403, 0.6477, 0.7304], ["N", 0.4799, 0.2534, 0.6589], ["N", 0.0431, 0.4016, 0.8179], ["O", 0.4377, 0.4391, 0.5977], ["N", 0.139, 0.0052, 0.7418], ["O", 0.6216, 0.1209, 0.4255], ["O", 0.7655, 0.6289, 0.5106], ["Ga", 0.4036, 0.2492, 0.7114], ["Ga", 0.5885, 0.7298, 0.7828], ["O", 0.2057, 0.4999, 0.9637], ["Ga", 0.0494, 0.2527, 0.7907], ["Ga", 0.5732, 0.2367, 0.7901], ["N", 0.7284, 0.6609, 0.8075], ["O", 0.6715, 0.7221, 0.4441], ["O", 0.6185, 0.057, 0.6111], ["O", 0.5249, 0.5159, 0.4554], ["Ga", 0.4494, 0.3951, 0.5402], ["Ga", 0.0722, 0.3709, 0.8744], ["O", 0.5241, 0.0289, 0.8964], ["Ga", 0.1134, 0.1718, 0.711], ["Ga", 0.0663, 0.088, 0.4925], ["N", 0.2336, 0.3368, 0.6223], ["N", 0.9059, 0.3324, 0.9796], ["N", 0.3321, 0.5761, 0.6781], ["Ga", 0.5688, 0.3983, 0.6357], ["O", 0.2394, 0.0268, 0.9503], ["O", 0.274, 0.0977, 0.8774], ["O", 0.7754, 0.1463, 0.5401], ["O", 0.7867, 0.2617, 0.4591], ["O", 0.3222, 0.8727, 0.5343], ["Ga", 0.1102, 0.2105, 0.6173], ["Al", 0.8487, 0.2611, 0.5073], ["N", 0.867, 0.9963, 0.7122], ["O", 0.5462, 0.6268, 0.977], ["O", 0.097, 0.0945, 0.6611], ["O", 0.0367, 0.5198, 0.8986], ["O", 0.1056, 0.5537, 0.6052], ["Ga", 0.6247, 0.1764, 0.5692], ["Ga", 0.7544, 0.4858, 0.807], ["Ga", 0.1805, 0.8719, 0.7075], ["N", 0.4189, 0.8255, 0.9523], ["O", 0.4667, 0.1496, 0.8243], ["Al", 0.9375, 0.0819, 0.8615], ["Ga", 0.6629, 0.3801, 0.8775], ["O", 0.5756, 0.6798, 0.8886], ["O", 0.7701, 0.0823, 0.9548], ["Ga", 0.5818, 0.4876, 0.7296], ["O", 0.3066, 0.6045, 0.896], ["Ga", 0.8643, 0.7253, 0.7777], ["O", 0.8134, 0.7376, 0.7223], ["N", 0.0126, 0.6557, 0.758], ["O", 0.7635, 0.5868, 0.5937], ["N", 0.8983, 0.5521, 0.6714], ["N", 0.4862, 0.6038, 0.7619], ["Ga", 0.3851, 0.2561, 0.6108], ["Ga", 0.8602, 0.0027, 0.5636], ["N", 0.8928, 0.881, 0.9759], ["O", 0.9877, 0.1012, 0.8105], ["Ga", 0.8145, 0.7184, 0.5559], ["O", 0.4914, 0.7348, 0.5095], ["Ga", 0.7275, 0.8818, 0.7054], ["O", 0.5145, 0.1827, 0.9623], ["O", 0.7002, 0.1263, 0.7725], ["O", 0.6034, 0.8487, 0.745], ["Ga", 0.4059, 0.7418, 0.5594], ["Ga", 0.1173, 0.6948, 0.5727], ["O", 0.8845, 0.0623, 0.6178], ["Ga", 0.6256, 0.1229, 0.9267], ["O", 0.2421, 0.3443, 0.8866], ["N", 0.489, 0.3436, 0.7505], ["Ga", 0.6106, 0.1366, 0.6626], ["O", 0.591, 0.9959, 0.6911], ["N", 0.9718, 0.3112, 0.6163], ["O", 0.2515, 0.5381, 0.7661], ["O", 0.5208, 0.4415, 0.9031], ["O", 0.2888, 0.7857, 0.4517], ["N", 0.4569, 0.2191, 0.5567], ["O", 0.2756, 0.6268, 0.5611], ["O", 0.7989, 0.4745, 0.8616], ["Ga", 0.2775, 0.0551, 0.7746], ["N", 0.2624, 0.3694, 0.5297], ["Ga", 0.7352, 0.9953, 0.81], ["Ga", 0.8683, 0.2376, 0.9341], ["Al", 0.9588, 0.6832, 0.7051], ["O", 0.5861, 0.485, 0.5318], ["O", 0.9764, 0.6627, 0.5418], ["Al", 0.3926, 0.8498, 0.485], ["O", 0.6434, 0.3588, 0.8216], ["O", 0.0204, 0.9763, 0.8926], ["O", 0.3909, 0.9361, 0.7881], ["N", 0.6862, 0.3223, 0.5982], ["N", 0.4822, 0.7766, 0.6087], ["Ga", 0.392, 0.7229, 0.6526], ["Ga", 0.9805, 0.4728, 0.6291], ["O", 0.8658, 0.8672, 0.422], ["O", 0.0108, 0.2418, 0.5068], ["N", 0.8534, 0.7423, 0.8867], ["N", 0.3462, 0.8153, 0.7043], ["Ga", 0.3163, 0.2316, 0.8457], ["O", 0.0976, 0.1536, 0.9869], ["Ga", 0.1356, 0.0993, 0.9097], ["N", 0.755, 0.8688, 0.5685], ["O", 0.032, 0.0263, 0.4454], ["Ga", 0.1523, 0.6115, 0.9289], ["O", 0.2246, 0.2019, 0.7975], ["O", 0.1321, 0.6335, 0.4188], ["Ga", 0.9465, 0.8431, 0.9205], ["O", 0.7183, 0.2517, 0.9063], ["O", 0.2153, 0.1167, 0.5838], ["Ga", 0.182, 0.9607, 0.5562], ["O", 0.133, 0.8454, 0.5933], ["O", 0.866, 0.8936, 0.7912], ["Ga", 0.2929, 0.1915, 0.5359], ["Ga", 0.4169, 0.736, 0.9036], ["Ga", 0.1295, 0.3628, 0.4872], ["O", 0.8396, 0.4069, 0.5311], ["N", 0.0624, 0.7395, 0.9484], ["Ga", 0.241, 0.4635, 0.5803], ["Al", 0.7175, 0.4568, 0.5624], ["Ga", 0.0889, 0.5296, 0.7844], ["O", 0.7827, 0.0504, 0.8583], ["N", 0.014, 0.4758, 0.4648], ["Ga", 0.2525, 0.4303, 0.6696], ["N", 0.0002, 0.2156, 0.8944], ["Ga", 0.7412, 0.6299, 0.65], ["O", 0.7128, 0.7987, 0.6537], ["N", 0.7546, 0.2425, 0.6808], ["O", 0.3887, 0.4011, 0.8346], ["Ga", 0.9135, 0.5438, 0.5035], ["O", 0.0099, 0.9936, 0.5368], ["N", 0.7678, 0.5081, 0.942], ["Ga", 0.7957, 0.4174, 0.6962], ["O", 0.0382, 0.8164, 0.6812], ["O", 0.2368, 0.2982, 0.707], ["O", 0.3724, 0.3763, 0.4195], ["Ga", 0.4639, 0.9377, 0.7287], ["O", 0.3837, 0.3729, 0.9899], ["Ga", 0.3806, 0.9703, 0.9221], ["Ga", 0.9601, 0.9829, 0.6628], ["Ga", 0.6123, 0.5696, 0.9322], ["Ga", 0.7079, 0.7506, 0.8599], ["Ga", 0.6303, 0.8759, 0.6085], ["Ga", 0.8221, 0.1619, 0.7267], ["Ga", 0.8258, 0.2339, 0.6262], ["Al", 0.3641, 0.4548, 0.8853], ["O", 0.4715, 0.96, 0.4572], ["Ga", 0.9751, 0.9951, 0.763], ["O", 0.3671, 0.869, 0.8727], ["N", 0.6403, 0.5034, 0.6749], ["O", 0.6129, 0.875, 0.8268], ["O", 0.7454, 0.4516, 0.7501], ["Ga", 0.3963, 0.4602, 0.7844], ["O", 0.2263, 0.0658, 0.5079], ["Ga", 0.875, 0.5774, 0.9025]]}, "definitions": "The barrier for holes is the channel's valence edge less the insulator's, and that for electrons is the insulator's conduction edge less the channel's. By our own rule, the glass's valence edge passes over one filled level for every 20 anions, which in oxides usually puts it 0.2 to 0.7 eV under the highest, and with nitrogen can put it further. Its conduction edge passes over up to as many empty levels that are spread over fewer than ten atoms.", "notes_on_the_results": {"why_null": "Most of this design's stacks have no gap, so charge can cross their interfaces and pin the line-up. The mean barriers are left null, as are those of each stack with no gap."}, "run_times": ["r²SCAN and HSE06 on the channel's crystal in our DFT code (8 atoms): 26 s on 16 vCPUs (Intel Xeon).", "melt, quench and vibrations of the glass with PET-MAD, 6 runs (129 atoms): 1,239 to 4,733 s each on 4 vCPUs (AMD EPYC, Intel Xeon).", "r²SCAN relaxation of the glass in our DFT code, 6 runs (129 atoms): 116 to 1,002 s each on 16 vCPUs (AMD EPYC, Intel Xeon).", "levels of the glass in our DFT code, once with HSE06 and twice with dielectric-dependent PBE0, 6 runs (129 atoms): 725 to 1,958 s each on 16 vCPUs (AMD EPYC, Intel Xeon).", "melt and quench of the insulator on the channel with PET-MAD, 10 runs (247 atoms): 1,056 to 2,145 s each on 16 vCPUs (AMD EPYC).", "r²SCAN relaxation of the stack in our DFT code, 10 runs (247 atoms): 146 to 595 s each on 16 vCPUs (AMD EPYC, Intel Xeon)."]}